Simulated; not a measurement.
{"formula": "ZrCl4", "space_group": "P2/c", "property": "band gap", "method": {"name": "HSE06, without phonons or spin–orbit coupling, but for the values that name the coupling", "program": "dft", "known_error": "In our tests on ten ionic halides to which it gave 4 to 6 eV, HSE06 was 1.1 to 2.6 eV narrower than the measured band gap."}, "notes": ["HSE06's band edges were sought on its k-mesh, at points where the ground state's bands lie at or near their edges, and where its own levels pointed to a narrower gap. So a place that symmetry doesn't fix is usually taken from those bands, and is only rough.", "Coordinates of k are in the reciprocal axes of the conventional cell."], "structure": {"cell": {"a": 6.307, "b": 7.341, "c": 6.214, "beta": 109.05}, "sites": [["Zr", "2e", 0, 0.1672, 0.25], ["Cl", "4g", 0.2306, 0.1093, 0.9973], ["Cl", "4g", 0.2572, 0.3684, 0.4852]], "relaxed_in": "r²SCAN+rVV10", "starting_structure": "a measured one from the Crystallography Open Database"}, "values": {"band_gap_eV": 4.78, "gap_type": "indirect", "valence_top_at": "Γ", "conduction_bottom_at": "near k = (0.34, 0, −0.47)", "least_direct_gap_eV": 4.81, "least_direct_gap_at": "near k = (0.36, 0, −0.44)", "band_gap_with_spin_orbit_eV": 4.77}, "ground_state": {"method": "r²SCAN+rVV10", "program": "dft", "energy_above_hull_meV_per_atom": 0, "band_gap_eV": 3.92, "magnetic_order": "none"}, "notes_on_the_results": {"notes": ["The gap with spin–orbit coupling is HSE06's, less the 0.01 eV that the coupling takes from the gap in r²SCAN on this structure."]}, "run_times": {"this_property": ["HSE06 single point with band energies (10 atoms, 3×3×3 k-mesh, bands at 11 k-points): 18 s on 16 vCPUs (Intel Xeon).", "r²SCAN single point, 2 runs (10 atoms): 7 s (45 k-points) and 11 s (144 k-points) on 4 vCPUs (AMD EPYC).", "r²SCAN single point with band energies (10 atoms, 45 k-points, bands at 86 k-points): 8 s on 16 vCPUs (Intel Xeon).", "r²SCAN single point with band energies, 3 runs (10 atoms, 45 k-points): from 7 s (bands at 10 k-points) to 11 s (bands at 26 k-points) on 4 vCPUs (AMD EPYC), summing to 28 s.", "r²SCAN+SOC single point with band energies (10 atoms, 45 k-points, with a search for the band edges over many further k-points): 12 s on 16 vCPUs (AMD EPYC).", "Together these used 13 vCPU-minutes.", "Of these, the runs added for a study of the band edges with spin–orbit coupling (methods run: r²SCAN, r²SCAN+SOC) used 8.4 vCPU-minutes.", "A calculation may also rest on runs that weren't added for it."]}}